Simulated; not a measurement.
{"defect": "a vacancy of O", "place": "2.1 Å from the electrode's outer plane at interface 1", "stack": "amorphous HfO₂ between TiN(001) electrodes with 5.2 more O per nm²", "series": ["A vacancy of O, in a stack of amorphous HfO₂ between TiN(001) electrodes with 5.2 more O per nm², by its depth", "A vacancy of O at the interface, for amorphous HfO₂ between electrodes, by the electrode"], "model": "The clean cell has 301 atoms and an area of 116 Å², with sides of 10.8 and 10.8 Å. It repeats the electrode and the oxide with no vacuum, so it's a shorted capacitor with two interfaces, whose outer planes of metal are 20.0 Å apart. The electrode is 5 atomic planes of rock-salt TiN(001). It has r²SCAN's lattice. The oxide has 6 O atoms beyond its formula for each interface. So thin a glass lies partly in layers along the electrodes. In r²SCAN this glass's bands lie about 0.3 eV higher in its middle than near its faces, which a charged defect feels, and which the given edges average out. The learned potential PET-MAD melted the oxide and cooled it over 19 ps to its bulk's density, with springs that kept the electrode whole and the layers from mixing. r²SCAN took the lowest of 3 such stacks, tried 14 local disturbances on it (none of the last round lowered it by over 0.06 eV), and relaxed its atoms and period. It is one model, and a real interface has many structures. A barrier comes from a straight line through the oxide's inner potentials, extended towards the metal, though in a glass they can bend. ", "method": "Plane-wave PAW DFT, with waves that fade out about a cutoff of 510 eV and end at 561, a shifted 2×2×1 k-mesh and 0.2 eV of Gaussian smearing, extrapolated to none. The meta-GGA r²SCAN relaxed all the atoms. The screened hybrid HSE06, the meta-GGA LAK and the GGA PBEsol are single points on its structures. Each functional's last run had a search for lower electronic states, and a free spin unless a note says otherwise. A hybrid gives the oxide the widest gap of these, and is the least suited to the metal. The learned potential PET-MAD relaxed 8 starts at this site. r²SCAN relaxed 2 of the resulting forms. Before r²SCAN's lowest form was chosen, another learned potential relaxed 64 distortions of the best so far, which gave no new form to try. The lattice is the clean stack's. Every formation energy includes r²SCAN's step to a 4×4×1 mesh, which is +0.13 eV. The oxide's band edges are its bulk's in the same functional, lined up by the potential at its inner atoms. A glass's lie in the tails of its bands. The cell is neutral, so any charge on the defect comes from the electrodes, whose Fermi level sets it. Every value is for this cell's 8.6 × 10¹³ defects per cm², with no correction to a lone defect. Inside the oxide that density favours smaller charges, lowers a positive defect's levels and raises a negative one's. No value has vibrations or temperature.", "known_errors": "Against 10 measured barriers for electrons, in stacks with stoichiometric interfaces, HSE06 was 1.34 eV off on average (42% of their size), mostly too low. That failed our check, as it did no better between like cases than predicting no change. Against 8 measured barriers for electrons, in stacks with oxidised interfaces, HSE06 was 0.80 eV off on average (25% of their size), mostly too low. That failed our check, as it did no better between like cases than predicting no change. A defect's shift of the barrier had the measured sign in 9 of 9 cases in HSE06, as a median over sites, though 7 of those medians were under 0.1 eV. No formation energy or size of a shift was checked. Where this model's barriers differ from a real gate's, a defect inside the oxide can take another charge there, and its energy differs by about its charge times that. In r²SCAN, doubling the cell's area (at one k-point) lowered the formation energies of charged defects inside the oxide by 0.07 to 0.21 eV in HfO₂ (four cases, averaging 3.5% of their mean size) and by 0.4 to 0.5 eV in SiO₂ (three, 23%). It moved two in amorphous Al₂O₃ by −0.1 and +0.7 eV, the second of which had rebuilt the small cell's glass, and two at an interface by up to 0.06 eV. A harder search, from other random starts, agreed within 0.02 eV in 22 of 23 sampled cases, and lowered one O vacancy in a glass by 1.4 eV (23%). Both used only PET-MAD. Further starts from another learned potential lowered 5 of 50 cases by over 0.1 eV, by a median of 0.4 eV (19%) and up to 4.8, and the method says whether this case had those. No search annealed, so a lower form can still be missed, above all in a glass.", "conventions": "A formation energy exchanges atoms with O₂ molecules. Edges and peaks count from the Fermi level, and the near atoms' places from the defect, with z rising through the oxide from interface 1 to 2. The barrier runs from the Fermi level to the oxide's conduction edge. The bands' shift fades towards a far electrode because the two are shorted. The barrier's shift follows that of the bands back to the nearer interface, and a positive one raises the electrode's effective work function. A peak is one in the density of Kohn–Sham states on the oxide's atoms near the defect, between −5 and +2.8 eV, and isn't a charge transition level. An orbital of both spins that lay wholly on those atoms would count as two states. The energy of moving this site's O atom elsewhere is the vacancy's formation energy plus that of the O in its new place, in a separate cell with r²SCAN's structure, so the two don't interact. A negative scavenging energy means that the electrode's interior would take it. An O that is added at the interface often takes another's site and pushes that one along it or into the oxide, so its energy depends on this model's structure.", "the_site_in_the_clean_stack_in_r²SCAN": [{"atom": "O287", "bonds_angstrom": ["Ti 1.73", "Hf 2.22"], "bader_charge": -1.1}], "formation_energy_eV": {"HSE06": 3.33, "LAK": 3.88, "r²SCAN": 3.62, "PBEsol": 3.13}, "scavenging_energies_eV": {"on an inner site of the electrode's N, which is pushed towards the interface or into it": {"HSE06": 4.0, "LAK": 4.5, "r²SCAN": 4.1, "PBEsol": 3.44}}, "moving_its_O_to_the_nearer_interface_eV": {"HSE06": 1.78, "LAK": 2.08, "r²SCAN": 1.78, "PBEsol": 1.62}, "shift_of_that_barrier_eV": {"HSE06": -0.26, "LAK": -0.24, "r²SCAN": -0.23, "PBEsol": -0.2}, "agreement_of_the_functionals": {"formation_energy": "the same sign in all, with a spread of 0.75 eV, or 21% of its mean size", "shift_of_the_barrier": "the same sign in all, with a spread of 0.06 eV, or 26% of its mean size"}, "relaxed_structure": {"r²SCAN": {"bonds_angstrom": {"Ti129": {"N99": 1.93, "N127": 2.11, "N121": 2.11, "N122": 2.12}, "Hf199": {"O236": 2.05, "O293": 2.13, "O265": 2.2, "O294": 2.24, "O145": 2.24, "O188": 2.4}}, "distances_across_the_vacancy_angstrom": {"Ti129–Hf199": {"now": 4.53, "clean": 3.65}}, "largest_move_of_a_host_atom_angstrom": {"within 5 Å": 0.65, "beyond": 0.15}, "near_atoms_angstrom": {"O294": [-2.04, 1.14, 0.0], "Ti129": [0.1, -0.43, -2.34], "O188": [1.37, 2.12, -0.05], "Hf199": [-0.55, 1.39], "N122": [-0.3, 1.65, -2.23], "O212": [0.34, -1.87, 2.17], "N121": [2.16, -0.01, -2.14], "N111": [-1.92, -0.81, -2.24], "O209": [-1.68, 0.75, 2.5], "O145": [0.77, 1.01, 2.87], "Ti125": [1.71, 2.02, -1.84], "Ti116": [-2.32, 1.27, -1.93], "O192": [2.22, -0.11], "O220": [-1.46, -3.02, -0.22], "N127": [0.51, -2.49, -2.24], "Hf266": [-3.17, 0.01, 1.35], "Hf164": [0.28, -3.39, 0.88], "O265": [-0.5, 3.71, -0.07], "O293": [0.65, 3.53, 2.35], "N99": [0.12, -0.41, -4.27], "O236": [-1.82, 3.37, 2.32]}}}, "electrons": {"HSE06": {"those_edges_as_the_layer_of_defects_shifts_them_eV": {"valence": -3.0, "conduction": 2.56}, "peaks_that_it_adds_in_that_gap": "none found", "bader_electrons_gained_by_the_electrode": 0.81, "bader_charges": {"Ti129": 1.95, "Hf199": 2.77}, "their_changes_from_the_clean_stack": {"Ti129": -0.16, "Hf199": -0.04}, "spin_on_the_near_atoms_muB": 0.0, "shift_of_the_oxide's_bands_eV_by_distance_from_that_interface": {"5 Å": -0.21, "8 Å": -0.19, "10 Å": -0.16, "13 Å": -0.14, "16 Å": -0.09}}, "LAK": {"those_edges_as_the_layer_of_defects_shifts_them_eV": {"valence": -2.35, "conduction": 2.24}, "peaks_that_it_adds_in_that_gap": "none found", "bader_electrons_gained_by_the_electrode": 0.81, "bader_charges": {"Ti129": 1.95, "Hf199": 2.77}, "their_changes_from_the_clean_stack": {"Ti129": -0.15, "Hf199": -0.04}, "spin_on_the_near_atoms_muB": 0.0, "shift_of_the_oxide's_bands_eV_by_distance_from_that_interface": {"5 Å": -0.19, "8 Å": -0.17, "10 Å": -0.15, "13 Å": -0.13, "16 Å": -0.08}}, "r²SCAN": {"those_edges_as_the_layer_of_defects_shifts_them_eV": {"valence": -2.26, "conduction": 2.19}, "peaks_that_it_adds_in_that_gap": "none found", "bader_electrons_gained_by_the_electrode": 0.78, "bader_charges": {"Ti129": 1.89, "Hf199": 2.72}, "their_changes_from_the_clean_stack": {"Ti129": -0.16, "Hf199": -0.04}, "spin_on_the_near_atoms_muB": 0.0, "shift_of_the_oxide's_bands_eV_by_distance_from_that_interface": {"5 Å": -0.19, "8 Å": -0.17, "10 Å": -0.15, "13 Å": -0.13, "16 Å": -0.08}}, "PBEsol": {"those_edges_as_the_layer_of_defects_shifts_them_eV": {"valence": -1.97, "conduction": 1.92}, "peaks_that_it_adds_in_that_gap": "none found", "bader_electrons_gained_by_the_electrode": 0.74, "bader_charges": {"Ti129": 1.79, "Hf199": 2.6}, "their_changes_from_the_clean_stack": {"Ti129": -0.15, "Hf199": -0.04}, "spin_on_the_near_atoms_muB": 0.0, "shift_of_the_oxide's_bands_eV_by_distance_from_that_interface": {"5 Å": -0.17, "8 Å": -0.15, "10 Å": -0.13, "13 Å": -0.11, "16 Å": -0.07}}}, "run_times": ["search of the defect's forms with the learned potential PET-MAD, 5 runs (300 to 302 atoms): 107 to 512 s each on 16 vCPUs (AMD EPYC, Intel Xeon).", "relaxation with r²SCAN, 23 runs (300 to 302 atoms): 154 to 870 s each on 16 vCPUs (AMD EPYC, Intel Xeon).", "single point with r²SCAN, 12 runs (300 to 302 atoms): 286 to 1,299 s each on 32 vCPUs (AMD EPYC).", "relaxations with a learned potential, and not DFT, 5 runs (300 to 302 atoms): 12 to 16 s each on one shared H100.", "single point with HSE06, 5 runs (300 to 302 atoms): 233 to 475 s each on one H200.", "single point with LAK, 6 runs (300 to 302 atoms): 616 to 1,753 s each on 32 vCPUs (AMD EPYC, Intel Xeon).", "single point with PBEsol, 6 runs (300 to 302 atoms): 559 to 1,056 s each on 32 vCPUs (AMD EPYC).", "survey of an interstitial's places with the learned potential PET-MAD, 2 runs (302 atoms): 104 to 164 s each on 16 vCPUs (Intel Xeon).", "single point with HSE06 (302 atoms): 306 s on one H100."]}